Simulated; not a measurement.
{"formula": "NaTlMnBr4", "space_group": "P2_1/m", "property": "band gap", "method": {"name": "HSE06, without phonons or spin–orbit coupling, but for the values that name the coupling", "program": "dft", "known_error": "In our tests on 44 magnetic insulators of 3d metals, HSE06 missed the measured gap, mostly an edge of absorption, by 0.7 eV on average, and was usually too wide."}, "notes": ["Whether the gap is direct is judged in the zone of the magnetic cell, which is twice as large as the crystal's primitive cell and folds its bands.", "Excitations within a partly filled d shell can absorb light far below this gap.", "That is with the moments along c, and is only an estimate, since a magnet's band edges may be other states in the two methods.", "The remaining notes are on the crystal's structure and ground state.", "r²SCAN+U+rVV10 can choose the wrong magnetic order, or give one to a crystal that really has none."], "structure": {"cell": {"a": 7.055, "b": 7.326, "c": 8.757, "beta": 107.1}, "sites": [["Na", "2e", 0.2259, 0.25, 0.0609], ["Tl", "2e", 0.2258, 0.25, 0.5526], ["Mn", "2e", 0.7669, 0.25, 0.1778], ["Br", "2e", 0.5368, 0.25, 0.9019], ["Br", "2e", 0.5784, 0.25, 0.3773], ["Br", "4f", -0.013, 0.0075, 0.7748]], "relaxed_in": "r²SCAN+U+rVV10 (U = 1.7 eV on Mn)", "starting_structure": "a calculated one from the Alexandria database"}, "values": {"band_gap_eV": 4.5, "gap_type": "indirect", "least_direct_gap_eV": 4.56, "band_gap_with_spin_orbit_eV": 4.15, "sizes_of_the_largest_moments_within_atomic_spheres_μB": {"Mn": 4.39}}, "ground_state": {"method": "r²SCAN+U+rVV10", "program": "dft", "energy_above_hull_meV_per_atom": 74, "band_gap_eV": 3.94, "band_gap_with_spin_orbit_eV": 3.59, "magnetic_order": "antiferromagnetic"}, "notes_on_the_results": {"notes": ["The gap with spin–orbit coupling is HSE06's, less the 0.35 eV that the coupling takes from the gap in r²SCAN+U+rVV10 on this structure."]}, "run_times": {"this_property": ["HSE06 single point with band energies (28 atoms, 9 k-points, bands at 9 k-points, spin-polarised): 1.8 min on 32 vCPUs (Intel Xeon)."]}}